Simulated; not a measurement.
{"formula": "(NH4)2Se2", "space_group": "Amm2", "property": "refractive index and optical absorption", "method": {"name": "r²SCAN+rVV10 by independent particles, moved to HSE06's gap, without excitons, local fields, phonons or spin–orbit coupling", "program": "dft", "known_error": "In our tests on three crystals of molecules or rare-gas atoms the refractive index was 6 to 9% too high, partly because their relaxed cells are denser than the measured ones."}, "notes": ["Local fields, which are strong in a molecule or a molecular ion, would lower the index most along its bonds, and can halve the birefringence.", "The onsets rest on HSE06's gap, which is too narrow in such crystals, and leave out excitons, which lower a real edge and so take back much of that error, or reverse it. In our two tests, that gap lay 0.3 and 0.4 eV above the measured edge of absorption.", "Coordinates of k are in the reciprocal axes of the conventional cell."], "caution": "The crystal's structure or ground state is in some doubt; see the notes after the results.", "structure": {"cell": {"a": 5.721, "b": 5.78, "c": 8.918}, "sites": [["N", "2a", 0, 0, 0], ["N", "2b", 0.5, 0, 0.3314], ["H", "4c", 0.1417, 0, 0.9283], ["H", "4c", 0.3567, 0, 0.403], ["H", "4d", 0, 0.1479, 0.0646], ["H", "4e", 0.5, 0.1468, 0.2661], ["Se", "4c", 0.2121, 0, 0.6587]], "relaxed_in": "r²SCAN+rVV10", "starting_structure": "a calculated one from the Alexandria database"}, "values": {"refractive_index_at_long_wavelengths": 1.97, "electronic_permittivity": 3.87, "refractive_index_at_589_nm": 2.09, "refractive_index_at_589_nm_by_polarisation": {"along a": 2.47, "along b": 1.83, "along c": 1.9}, "birefringence_at_long_wavelengths": 0.52, "birefringence_at_589_nm": 0.641, "abbe_number": null, "onset_of_direct_absorption_at_1_per_μm_eV": 2.41, "onset_above_band_gap_eV": 1.02, "onset_of_direct_absorption_at_10_per_μm_eV": 3.91, "direct_absorption_at_589_nm_per_μm": 0, "efficiency_of_an_ideal_solar_cell_0.5_μm_thick_by_direct_absorption_percent": 6.0}, "ground_state": {"method": "r²SCAN+rVV10", "program": "dft", "energy_above_hull_meV_per_atom": 0, "magnetic_order": "none"}, "notes_on_the_results": {"notes": ["Every transition is moved up by 0.69 eV, which makes the least direct gap 2.20 eV, as in HSE06. The band gap in HSE06 is 1.40 eV, and without phonons nothing is absorbed between the two.", "The transition across r²SCAN+rVV10's least direct gap, at the zone-boundary point k = (0.5, 0, 0), is weak: its Kane energy 2|p|²/m is 0.10 eV, as a mean over polarisations (0.00 along a, 0.31 along b and 0.00 along c). The first transition at that point whose mean Kane energy is 1 eV or more lies 1.66 eV higher.", "Some polarisation reaches 1 per μm at 2.25 eV, and at 2.88 eV all of them do, a spread of 0.63 eV. By axis, it is first reached at 2.75 eV along a, 2.25 eV along b and 2.27 eV along c. In between, the strongest absorption falls back to 0.92 per μm, at 2.72 eV.", "Up to 9 eV, the mean ε₂, smoothed by 0.1 eV, has peaks of 7.8 at 4.2 eV and 5.0 at 7.5 eV.", "The mean index rises by 0.0715 from 656 to 486 nm, for an Abbe number of 15.2, which doesn't count, since the crystal absorbs at or near those wavelengths.", "Sunlight (AM1.5G) offers 32.9 mA/cm² above the band gap of 1.40 eV, of which a film 500 nm thick on a mirror, with no reflection at its front, absorbs 6.2 by direct transitions. With only the radiative loss of a perfect absorber with that gap, a film's efficiency would be 6.0%. With so indirect a gap a real film also absorbs with a phonon's help, as silicon does, and could be far more efficient.", "The remaining notes are on the crystal's structure and ground state.", "In our tests on crystals of molecules, so narrow a gap in r²SCAN+rVV10 was typically 25 to 40% narrower than HSE06's, which may itself be too narrow."]}, "run_times": {"this_property": ["HSE06 single point with band energies (12 atoms, 90 k-points, bands at 4 k-points): 20 s on 16 vCPUs (Intel Xeon).", "r²SCAN+rVV10 single point with independent-particle optics (12 atoms, 216 k-points, 59 bands, k·p interpolation between the k-points): 64 s on 4 vCPUs (Intel Xeon).", "r²SCAN+rVV10 single point with independent-particle optics (12 atoms, 216 k-points, 1 k-point for the optics, 18 empty bands): 25 s on 4 vCPUs (Intel Xeon).", "Together these used 11 vCPU-minutes."]}}